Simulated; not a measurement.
{"formula": "SrAs2O6", "space_group": "P-31m", "property": "point defect", "of": {"defect": "Mo on As's site"}, "method": {"name": "DD-RSH-CAM supercell at one k-point, with the atoms held where r²SCAN left them after a search in PBEsol, and corrected for its size, with a higher spin's energy counted from its closed shell's by a second code", "program": "VASP 6.6.1, with our DFT code for the band gap and the permittivities, our DFT code for the energy of a higher spin against its closed shell, and pydefect 0.10.1 for the correction", "known_error": "Seventeen donors' levels were 0.19 eV from measured ones on average, but the six deeper than 0.1 eV were 0.4 off and the worst 1.7. None of those checks against measurement had a state whose energy was counted from its closed shell's by a second code, as one is here."}, "notes": ["Charges from +1 to −1 were calculated, in a supercell of 72 atoms whose images lie 9.7 Å apart. There, at one mean-value k-point, away from Γ, VASP relaxed seven defect structures with PBEsol, and then, with r²SCAN, the best at each charge that the defect held. A relaxation stops, often at its first step in the second functional, once it is predicted to gain under 4 meV more in the first or 8 meV in the second, and that gain is counted. One that runs out of steps may have up to 50 meV left. The size correction (after Kumagai and Oba) uses a static permittivity of 6.9 to 11.0 by axis.", "VASP then ran DD-RSH-CAM on three of the defect's structures and on the perfect cell, with the atoms held. Those are the states that were stable in r²SCAN or might become so, with any other spin that lay lowest in PBEsol but that neither of the two could hold, and the hybrid hasn't tested any other charge. The valence-band top is the perfect cell's highest level, moved by r²SCAN's step from its k-point to the true top, and the gap of 7.6 eV is DD-RSH-CAM's by our DFT code. DD-RSH-CAM's share of exact exchange falls from 100% at short range to 31% at long range, which is the inverse of the crystal's electronic permittivity, and is half way between at 0.3 Å.", "Where Mo has a partly filled d or f shell, its levels are less sure, since its structures and spins come from semilocal functionals, and a hybrid too can misplace such a shell.", "In our tests on nine oxides of Zn, Cd or main-group metals, DD-RSH-CAM's gap was always wider than the measured one, by 0.7 eV on average. So this gap may be too wide, and levels may lie nearer one edge or both than is given.", "The remaining notes are on the crystal's structure and ground state.", "The gap in r²SCAN is typically 20 to 30% too narrow, by our tests."], "caution": "Some of these results are doubtful; see the notes after them.", "values": {"host_band_gap_eV": 7.61, "stable_charges": [1, 0, -1], "transition_levels": [{"charges": "+1/0", "above_valence_band_eV": 3.6, "below_conduction_band_eV": 4.01}, {"charges": "0/-1", "above_valence_band_eV": 5.53, "below_conduction_band_eV": 2.07}]}, "structure": {"cell": {"a": 4.871, "c": 5.461}, "sites": [["Sr", "1a", 0, 0, 0], ["As", "2d", "1/3", "2/3", 0.5], ["O", "6k", 0.3829, 0, 0.31]], "relaxed_in": "r²SCAN", "starting_structure": "a calculated one from the Materials Project"}, "ground_state": {"method": "r²SCAN", "program": "our DFT code", "energy_above_hull_meV_per_atom": 0, "magnetic_order": "none"}, "notes_on_the_results": {"notes": ["As the Fermi level rises through the gap, the defect's charge goes from +1 to 0, then −1. (+1/0) lies 3.60 eV above the valence-band top and 4.01 eV below the conduction-band bottom. (0/−1) lies 5.53 eV above the valence-band top and 2.07 eV below the conduction-band bottom.", "At a charge of +1, it has 6 O at 1.91 Å, where As had 6 O at 1.84 Å. At a charge of 0, with one unpaired electron and 90% of the atoms' spin on one Mo, it has 6 O at 1.95 Å, where As had 6 O at 1.84 Å. At a charge of −1, with two unpaired electrons and 80% of the atoms' spin on one Mo, it has 6 O at 1.94 to 2.04 Å, where As had 6 O at 1.84 Å.", "Where a closed shell's last filled and first empty orbitals lay close in energy and were at least partly localised, our DFT code relaxed it in r²SCAN both without spin and as a triplet. For the charge of −1, where they lay 0.84 eV apart, the triplet was then relaxed in VASP too, and there it lies 0.37 eV lower than the closed shell, and so takes its place. Our DFT code then ran DD-RSH-CAM on both spins, each held at its own structure in r²SCAN. The higher spin's energy is VASP's for the closed shell plus our DFT code's difference, and its atoms' spins are our DFT code's, by Hirshfeld's partition. In DD-RSH-CAM the triplet at −1 is 0.98 eV lower than the closed shell, and takes its place. No state with opposed spins and no net moment was sought.", "Each charge's spin was chosen at a k-point that splits degenerate levels, and in PBEsol unless another came close there or a triplet was run as above, so a higher one may be the true one. Only the nearest neighbours are listed, so longer bonds may be left out.", "Another form of this crystal is 1 meV per atom lower, so this one may be unstable to a distortion that this supercell can't hold."]}, "run_times": {"this_property": ["Our DFT code, r²SCAN DFPT permittivity and Born charges with their ground state (9 atoms, 96 k-points, further k-points of its own for the field's response): 14 s on 4 vCPUs (AMD EPYC).", "Our DFT code, RPA@r²SCAN dielectric matrix at one q-point with its ground state (9 atoms, 2×2×2 k-mesh, 1,007 empty bands, 150 eV screening cutoff): 13 s on 16 vCPUs (Intel Xeon).", "Our DFT code, DD-RSH-CAM single point (9 atoms, 4×4×4 k-mesh): 14 s on 16 vCPUs (Intel Xeon).", "Our DFT code, DD-RSH-CAM's screened stand-in single point with band energies (9 atoms, 4×4×4 k-mesh, bands at 5 k-points): 32 s on 16 vCPUs (Intel Xeon).", "Our DFT code, r²SCAN single point (9 atoms, 96 k-points): 3 s on 4 vCPUs (AMD EPYC 9R45).", "Our DFT code, HSE06 single point with band energies (9 atoms, 4×4×4 k-mesh, bands at 5 k-points): 32 s on 16 vCPUs (Intel Xeon).", "Our DFT code, r²SCAN single point with band energies (9 atoms, 6×6×6 k-mesh, bands at 4 k-points): 6 s on 4 vCPUs (Intel Xeon).", "Our DFT code, r²SCAN DFPT Γ-point phonons, permittivity and Born charges with their ground state (9 atoms, 96 k-points, further k-points of its own for the field's response): 12 s on 16 vCPUs (AMD EPYC).", "pydefect, finite-size charge corrections, 12 runs: 2 to 4 s each on 4 vCPUs, summing to 29 s.", "Our DFT code, r²SCAN relaxation of a supercell's atoms, to compare its spins, 2 runs (72 atoms, 1 k-point): 3.5 min (5 steps) and 11 min (spin-polarised, 7 steps) on 4 vCPUs (Intel Xeon).", "Our DFT code, DD-RSH-CAM single point of a supercell, to compare its spins, 2 runs (72 atoms, 1 k-point): 11 min and 12 min (spin-polarised) on 4 vCPUs (Intel Xeon).", "Its runs, timed or not, include those on the perfect crystal, and the semilocal search for the defect's structures."]}}